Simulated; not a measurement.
{"formula": "Ag2CrO4", "space_group": "Pnma", "property": "an insulator's quasiparticle gap, with spin–orbit coupling", "method": {"name": "G₀W₀ with spin–orbit coupling, starting from the crystal as relaxed in r²SCAN", "program": "dft", "run_in": "G₀W₀ with spin–orbit coupling", "as_run": ["G₀W₀ from r²SCAN, by the DFT code, on the structure that r²SCAN relaxed in the DFT code, with the screening's full dependence on frequency and without phonons. Each band edge is then moved as spin–orbit coupling moves it in r²SCAN."], "by_quantity": ["band gap, least direct gap: G₀W₀ from r²SCAN, plus r²SCAN's shift by spin–orbit coupling"], "in_general": "One step of many-body perturbation theory corrects the band edges, usually r²SCAN's. With elements beyond Ni, each then moves as spin–orbit coupling moves it in r²SCAN. Excitons and phonons are left out. On 23 heavy-atom crystals it missed measured gaps by 0.2 eV on average and 0.9 at worst, mostly too wide. Beyond those, CsF's was 0.8 too narrow. Those tests extrapolated the basis, where this calculation takes the DFT code's correction for it, and their errors needn't hold where compact d or f levels form a band edge. The DFT code calculates the quasiparticle levels, and r²SCAN's with and without the coupling. Our own scripts extrapolate the first in k-points, apply the DFT code's correction for the incomplete basis, interpolate them onto the crystal's denser bands, and add the coupling's effect.", "caveats": ["No parameter was fitted to measurement, but r²SCAN is G₀W₀'s usual start here because it came nearest to measured gaps in tests, which may have included this crystal."]}, "notes": ["G₀W₀ from r²SCAN, by the DFT code, on the structure that r²SCAN relaxed in the DFT code, with the screening's full dependence on frequency and without phonons. Each band edge is then moved as spin–orbit coupling moves it in r²SCAN."], "caution": "Some of these results are doubtful; see the notes after them.", "values": {"band_gap_by_G₀W₀_plus_r²SCAN's_shift_by_spin–orbit_coupling_in_eV": 2.44, "least_direct_gap_by_G₀W₀_plus_r²SCAN's_shift_by_spin–orbit_coupling_in_eV": 2.5, "excess_of_the_least_direct_gap_over_the_band_gap_by_G₀W₀_plus_r²SCAN's_shift_by_spin–orbit_coupling_in_eV": 0.06}, "structure": {"cell": {"a": 10.028, "b": 6.942, "c": 5.51}, "sites": [["Ag", "4a", 0, 0, 0], ["Ag", "4c", 0.1355, 0.25, 0.5086], ["Cr", "4c", 0.3176, 0.25, 0.0223], ["O", "4c", 0.1534, 0.25, 0.0782], ["O", "4c", 0.3496, 0.25, 0.729], ["O", "8d", 0.1152, 0.5566, 0.6482]], "relaxed_in": "r²SCAN", "starting_structure": "a measured one from the Crystallography Open Database"}, "notes_on_the_results": {"notes": ["Band gap in G₀W₀, with spin–orbit coupling: 2.44 eV, indirect, from Γ to a point near k = (0, 0, 0.36). The least direct gap is 2.50 eV, at a point near k = (0, 0, 0.34). Other k-points, in another valley or along a flat band, lie so near an edge in energy that whether the gap is direct is too close to tell. Taken at face value, the valence band is 0.04 eV lower at a point near k = (0, 0, 0.29) than at Γ, and the conduction band is 0.02 eV higher at the zone-boundary point k = (0, 0.5, 0.5) than at a point near k = (0, 0, 0.36). Here k is in the reciprocal axes of the conventional cell. Without the coupling the band gap is 2.47 eV. The steps and the error that follow are of that gap.", "In r²SCAN, G₀W₀'s two edge states lie 1.51 eV apart. With bare exact exchange in place of r²SCAN's exchange and correlation they would lie 11.9 eV apart, so screening takes back 9.4 eV. The quasiparticles' weights Z are 0.69 at the top and 0.68 at the bottom.", "Convergence: 16 k-points, with the screening and the empty bands cut off at 100 eV, give an unconverged 2.60 eV between the final edge states. Extrapolating the mesh, from 8 and 16 points, changes that by −0.01 eV. The DFT code's own correction for the incomplete basis, taken from two further runs on that finer mesh, one without it and one with it and with the program's own choice of bands and screening cutoff, changes those states' separation by −0.12 eV. An edge lies between the mesh's points, where the correction is interpolated. The numerical error is about ±0.25 eV, mostly from the basis. That error's share from the basis isn't measured for this crystal, but is taken as 40% of the correction, and at least 0.25 eV.", "The compact d levels of Ag and Cr converge very slowly with the basis in GW, so where they form a band edge, the gap rests on the DFT code's correction for that basis, and may be off by a few tenths of an eV. But its accuracy isn't established for Cr, where the error may be larger."], "on_the_method": {"caveats": ["The compact d levels of Ag and Cr converge very slowly with the basis in GW, so where they form a band edge, the gap rests on the DFT code's correction for that basis, and may be off by a few tenths of an eV. But its accuracy isn't established for Cr, where the error may be larger.", "An edge lies between the mesh's points, where the correction is interpolated. The numerical error is about ±0.25 eV, mostly from the basis. That error's share from the basis isn't measured for this crystal, but is taken as 40% of the correction, and at least 0.25 eV."], "uncertainty_of_the_calculation": {"band gap": "0.25 eV"}}}, "run_times": {"this_calculation": ["G₀W₀@r²SCAN quasiparticle energies with their ground state (28 atoms, 8 k-points, 1,023 bands, 100 eV screening cutoff): 76 s on 4 vCPUs (AMD EPYC).", "G₀W₀@r²SCAN quasiparticle energies with their ground state (28 atoms, 16 k-points, 1,023 bands, 100 eV screening cutoff): 71 s on 16 vCPUs (AMD EPYC).", "G₀W₀@r²SCAN quasiparticle energies without the basis correction, with their ground state (28 atoms, 16 k-points, 1,023 bands, 100 eV screening cutoff): 2.7 min on 16 vCPUs (Intel Xeon).", "G₀W₀@r²SCAN quasiparticle energies with the basis correction, with their ground state (28 atoms, 16 k-points, 688 bands, 101 eV screening cutoff): 2.7 min on 16 vCPUs (Intel Xeon).", "r²SCAN single point with band energies, 2 runs (28 atoms, 24 k-points, bands at 2 k-points): 12 to 24 s each on 4 vCPUs.", "r²SCAN+SOC single point with band energies (28 atoms, 24 k-points, with a search for the band edges over many further k-points): 33 s on 16 vCPUs (AMD EPYC).", "Together these used 2.0 vCPU-hours."]}}